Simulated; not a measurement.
{"formula": "RbPtNp2S4", "space_group": "Cmcm", "property": "electric field gradients and quadrupole couplings", "method": {"name": "r²SCAN", "program": "dft", "known_error": "In our tests on 74 crystals, none a known magnet or with a U, 83 quadrupole couplings lay typically 10% from the measured ones, but small ones can be far off, and in four salts with nearly degenerate d orbitals Fe's Mössbauer splittings were mostly 1.6 to 3 times too large."}, "notes": ["The gradients are for atoms at rest. Vzz is the tensor's principal value of largest size. A coupling is the size of eQVzz/h, for the isotope's tabulated quadrupole moment Q (Stone, IAEA, INDC(NDS)-0833, 2021). A site's number counts its element's sites in the structure's order.", "Spin–orbit coupling is left out, which can move the gradients at and beside Pt and Np. In our tests it moved some heavy elements' by next to nothing, and Bi's in Bi₂Se₃ by over half.", "The gradients are those of the magnetic state, whose order, uneven filling of the orbitals or slight distortion can give a site a gradient or an asymmetry that the structure's symmetry forbids. Where it makes a site's atoms differ, the largest is given. An NQR line leaves out the hyperfine field of that order, which would split it.", "The remaining notes are on the crystal's structure and ground state.", "A partly filled 5f shell has several states in r²SCAN, and a calculation can end in one that is up to 0.1 eV per atom above the lowest, with another gap and another ranking of the magnetic orders. In our tests, r²SCAN's volumes for metals with moments on uranium, plutonium or americium ran from 6% too small to 15% too large.", "The ground state's moments on neptunium are the spins alone, without the orbital moments that spin–orbit coupling brings. The real moments on neptunium, and their order, may be quite different, and in many such metals they vanish.", "DFT can miss strong correlation in the 5f bands of neptunium, so the real states at the Fermi level may be quite different.", "r²SCAN can give a metal moments that are too large, or that the real one lacks, and can choose the wrong order."], "caution": "Some of these results are doubtful; see the notes after them.", "values": {"sites": {"Rb": {"Vzz_1e21_V_per_m2": -1.94, "asymmetry": 0.11, "Vzz_axis": "along b", "isotope": "87Rb", "quadrupole_coupling_size_MHz": 6.27, "highest_NQR_line_MHz": 3.14}, "Pt": {"Vzz_1e21_V_per_m2": null}, "Np": {"Vzz_1e21_V_per_m2": null}, "S1": {"Vzz_1e21_V_per_m2": -1.81, "asymmetry": 0.58, "isotope": "33S", "quadrupole_coupling_size_MHz": 3.03, "highest_NQR_line_MHz": 1.6}, "S2": {"Vzz_1e21_V_per_m2": 8.94, "asymmetry": 0.49, "isotope": "33S", "quadrupole_coupling_size_MHz": 15.0, "highest_NQR_line_MHz": 7.79}, "S3": {"Vzz_1e21_V_per_m2": 6.87, "asymmetry": 0.03, "isotope": "33S", "quadrupole_coupling_size_MHz": 11.5, "highest_NQR_line_MHz": 5.77}}}, "structure": {"cell": {"a": 4.073, "b": 13.925, "c": 13.882}, "sites": [["Rb", "4c", 0, 0.1088, 0.25], ["Pt", "4c", 0, 0.8427, 0.25], ["Np", "8f", 0, 0.3657, 0.0647], ["S", "4a", 0, 0, 0], ["S", "4c", 0, 0.4293, 0.25], ["S", "8f", 0, 0.2629, 0.6059]], "relaxed_in": "r²SCAN", "starting_structure": "a calculated one from the Alexandria database"}, "ground_state": {"method": "r²SCAN", "program": "dft", "energy_above_hull_meV_per_atom": 67, "magnetic_order": "ferromagnetic"}, "notes_on_the_results": {"notes": ["In 10²¹ V/m², Vzz comes out as −11.2 (asymmetry 0.37) at Pt. That isn't given as a value, since it's what is left of large parts that cancel, on which our codes have disagreed.", "In 10²¹ V/m², Vzz comes out as +9.51 (asymmetry 0.61) at Np. That isn't given as a value, since the f shell may be partly filled, and this calculation can't be relied on for which of its orbitals are filled.", "At S1, S2 and S3, a coarser mesh of k-points may change the gradient by up to a quarter, or by 0.04 × 10²¹ V/m² where it is small."]}, "run_times": {"this_property": ["r²SCAN single point with electric field gradients, 2 runs (16 atoms, spin-polarised): 2.9 min (576 k-points) and 3.6 min (240 k-points) on 16 vCPUs."]}}